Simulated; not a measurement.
{"step": "a step that breaks Si165–H293, Si212–H293 and N294–H297 and forms Si165–H297, Si212–H297 and H293–N294, which the search gave in place of Si–H + NH₃ → Si–NH₂ + H₂", "site": "a dangling bond on Si, backed by three N", "place": "5.1 Å into the amorphous Si₃N₄ from interface 2, the N face, (000-1), of Al₀.₂₅Ga₀.₇₅N under Si₃N₄", "stack": "Si₃N₄ on the polar faces of Al₀.₂₅Ga₀.₇₅N", "model": "The clean cell has 292 atoms and is 11.5 × 11.5 Å in the plane. It repeats 12 Å of Al₀.₂₅Ga₀.₇₅N and 11 Å of amorphous Si₃N₄, with no vacuum. In the plane the Al₀.₂₅Ga₀.₇₅N has r²SCAN's lattice constant of GaN (a = 3.184 Å). About a quarter of each plane's cations are Al, at random, but its band edges are an ordered alloy's. The film is one small network of about 3.0 g/cm³, which stands in for the glass. 10% of its atoms are H, which its band edges and permittivity leave out. Interface 1 has ten Ga–N and three Al–N bonds to the film. Interface 2 has seven N–Si bonds to the film, with three threefold N atoms left unbonded to it. Both faces' bonding was chosen by counting electrons, to fill every bond and to offset the crystal's polarisation. In r²SCAN the highest filled level, which lies mostly on N in the film, is 0.5 eV over the channel's valence edge. The cell has one twofold N atom, five fourfold N atoms and one fivefold Si atom. The cell has the bonds of a model of Si₃N₄ on the polar faces of GaN. That is one of 48 networks that were annealed by switching bonds under a model of springs, with 21 H atoms on chosen sorts of site. The learned potential PET-MAD relaxed the lowest, and r²SCAN chose among eight for a low energy, a clean gap, a small field in the channel and a usual density. The cell was aged until 47 anneals and pushes with PET-MAD proposed nothing that r²SCAN put 0.01 eV lower. r²SCAN then relaxed its atoms and its period. A real interface has many local structures, and this is only one.", "method": "Plane-wave PAW DFT in our DFT code, with waves that fade out about a cutoff of 510 eV and end at 561, the one k-point (¼, ¼, ¼) and 0.01 eV of Gaussian smearing. A model of springs sketched routes for this step, with its possible partners and the sides from which they meet. PET-MAD and another learned potential followed those, and proposed 4 routes. The meta-GGA r²SCAN took a single point at each one's top, and relaxed the ends of each, with all atoms free in a fixed lattice. It ran a climbing-image nudged elastic band of five inner images on 1 of them. The screened hybrid HSE06 then relaxed that route's ends and band again. The values in the double range-separated hybrid HISS are single points on HSE06's structures. The values in r²SCAN+rVV10 and the GGA RPBE are single points on r²SCAN's structures. The periodic images of each stage's fitted dipole are removed by this study's own model of layered dielectrics. Every functional's start, top and end were solved with a search for lower electronic states. This is one step at one site of one model, and another mechanism can be lower. The energies have no vibrations, tunnelling or temperature.", "known_errors": "Against 10 measured activation energies of H₂'s reaction with dangling bonds and of the H's loss, with zero-point terms, HSE06 was 0.35 eV off on average (16% of their size). That missed our marks, but beat predicting no change between like cases. The others' mean misses were: HISS 0.36 eV (17%), r²SCAN 0.39 eV (18%). At the Si and Ge of a channel, its barriers counted from H₂ in the gas were on average 0.33 eV too low (21%), and its energies to free an H atom 0.48 eV too high (18%). Some of the measured barriers count from H₂ dissolved in the oxide, which could move that first error by 0.1 eV (6%) either way. Those are all in Si, SiGe, SiC or SiO₂, and no other material's, passivant's or step's energy was checked. In 162 cases drawn at random, a wider search from another seed found a top over 0.1 eV lower in r²SCAN for 11, by up to 1.05 eV (65% of its barrier). In 124 cases, VASP's r²SCAN barrier on the same structures differed by 0.01 eV on average (0.9%).", "notes": ["The path was begun for the named step, so a more direct one between these ends can be much lower.", "In HSE06 and r²SCAN the step between the relaxed ends differs from its name, as Si212–H293 also breaks, Si165–H297 also forms, Si212–H297 also forms, H293–N294 also forms, Si165–N294 is bonded at both ends and H293–H297 is parted at both ends."], "conventions": "The reaction energy is the end's less the start's. Each is this route's own local minimum, with the reactants or the products side by side, and their lowest form can lie well under it. Atoms keep their numbers in the clean stack, but for added ones and the site's own H, which follow those, and z runs across the layers. Each near atom is given in one periodic image, so a bond may cross the cell's edge. An IAO charge is an atom's charge in our DFT code's intrinsic atomic orbitals.", "bonds_in_HSE06": {"broken": ["Si165–H293", "Si212–H293", "N294–H297"], "formed": ["Si165–H297", "Si212–H297", "H293–N294"]}, "barrier_eV": {"HSE06": 1.87, "HISS": 1.81, "r²SCAN": 1.86, "r²SCAN+rVV10": 1.86, "RPBE": 1.95}, "reverse_barrier_eV": {"HSE06": 1.87, "HISS": 1.81, "r²SCAN": 1.86, "r²SCAN+rVV10": 1.86, "RPBE": 1.95}, "reaction_energy_eV": {"HSE06": 0.0, "HISS": 0.0, "r²SCAN": 0.0, "r²SCAN+rVV10": 0.0, "RPBE": 0.0}, "eV over the neutral passivated site alone and NH₃ in the gas": {"start": {"HSE06": 0.69, "HISS": 0.7, "r²SCAN": 0.53, "r²SCAN+rVV10": 0.22, "RPBE": 1.34}, "top": {"HSE06": 2.56, "HISS": 2.51, "r²SCAN": 2.39, "r²SCAN+rVV10": 2.09, "RPBE": 3.29}, "end": {"HSE06": 0.69, "HISS": 0.71, "r²SCAN": 0.53, "r²SCAN+rVV10": 0.22, "RPBE": 1.34}}, "agreement_of_the_functionals": {"spread_of_the_barrier": "0.14 eV, or 7% of HSE06's barrier", "all_give_the_reaction_energy_one_sign": true}, "paths": {"HSE06": {"distance_along_it_angstrom": [0.0, 2.02, 3.78, 5.56, 7.39, 8.9, 10.67], "uncorrected_energy_eV": [0.0, 0.16, 0.29, 1.87, 1.56, 0.36, 0.0], "lengths_angstrom": {"Si165–H293": [1.61, 1.61, 2.17, 2.61, 2.11, 2.4, 2.39], "Si165–N294": [1.9, 1.93, 1.83, 1.69, 1.71, 1.85, 1.9], "Si165–H297": [2.39, 2.56, 2.5, 2.15, 2.56, 1.95, 1.61], "Si212–H293": [1.72, 1.71, 1.51, 1.83, 2.23, 3.35, 4.23], "Si212–H297": [4.23, 3.79, 3.26, 1.94, 1.69, 1.54, 1.72], "H293–N294": [2.17, 2.15, 2.12, 2.28, 1.53, 1.02, 1.02], "H293–H297": [2.62, 2.09, 1.9, 0.75, 0.8, 1.82, 2.62], "N294–H297": [1.02, 1.03, 1.03, 1.78, 2.25, 2.08, 2.16]}}, "r²SCAN": {"distance_along_it_angstrom": [0.0, 2.14, 3.58, 5.44, 7.02, 8.57, 10.28], "uncorrected_energy_eV": [0.0, 0.16, 0.28, 1.85, 1.59, 0.29, 0.0], "lengths_angstrom": {"Si165–H293": [1.61, 1.61, 2.07, 2.59, 2.15, 2.41, 2.39], "Si165–N294": [1.9, 1.92, 1.84, 1.69, 1.71, 1.86, 1.9], "Si165–H297": [2.39, 2.56, 2.5, 2.15, 2.49, 1.86, 1.61], "Si212–H293": [1.71, 1.69, 1.52, 1.83, 2.24, 3.4, 4.21], "Si212–H297": [4.2, 3.76, 3.3, 1.94, 1.74, 1.56, 1.71], "H293–N294": [2.16, 2.16, 2.11, 2.28, 1.65, 1.02, 1.02], "H293–H297": [2.59, 2.08, 1.91, 0.75, 0.77, 1.86, 2.6], "N294–H297": [1.02, 1.03, 1.03, 1.79, 2.26, 2.07, 2.16]}}}, "hydrogen's_vibrations_in_r²SCAN": {"moving_atoms_with_all_others_held": ["H293", "H297"], "harmonic_modes_per_cm": {"start": [967, 1125, 1276, 1590, 1690, 3192], "top": [616, 657, 847, 1055, 1119, 4132], "end": [965, 1127, 1278, 1591, 1689, 3188]}, "note": "The top's unstable mode needs atoms that are held here, so it isn't among these, and the top's zero-point term keeps a mode too many.", "zero_point_energy_to_add_eV": {"barrier": {"H": -0.088, "D": -0.062}, "reverse_barrier": {"H": -0.088, "D": -0.062}, "reaction_energy": {"H": 0.0, "D": 0.0}}}, "rates": {"about": "Estimates as (kT/h) exp(−barrier/kT), with any zero-point term above, and with no entropy or tunnelling. They are for atoms that already lie as at that end, so the supply of a reactant isn't in them. A barrier under 0.15 eV has none, nor has a path with no top between its ends, or an end that is held or that lies over a dip. The isotope ratio is from the harmonic partition functions of the modes above. An error of 0.1 eV is a factor of 18 at 125 °C, and of 6 at 400 °C.", "forward at 125 °C": {"log10_per_second": {"HSE06": -9.6, "HISS": -8.9, "r²SCAN": -9.5, "r²SCAN+rVV10": -9.5, "RPBE": -10.7}, "spread_in_decades": 1.8, "rate_over_that_with_D_for_every_moving_H": 1.7}, "forward at 400 °C": {"log10_per_second": {"HSE06": -0.2, "HISS": 0.3, "r²SCAN": -0.1, "r²SCAN+rVV10": -0.1, "RPBE": -0.8}, "spread_in_decades": 1.1, "rate_over_that_with_D_for_every_moving_H": 1.2}, "reverse at 125 °C": {"log10_per_second": {"HSE06": -9.6, "HISS": -8.9, "r²SCAN": -9.5, "r²SCAN+rVV10": -9.5, "RPBE": -10.7}, "spread_in_decades": 1.8, "rate_over_that_with_D_for_every_moving_H": 1.7}, "reverse at 400 °C": {"log10_per_second": {"HSE06": -0.2, "HISS": 0.3, "r²SCAN": -0.1, "r²SCAN+rVV10": -0.1, "RPBE": -0.8}, "spread_in_decades": 1.1, "rate_over_that_with_D_for_every_moving_H": 1.2}}, "electrons_in_HSE06": {"gap of Al₀.₂₅Ga₀.₇₅N, eV": 3.72, "start": {"iao_charges": {"H293": -0.23, "N294": -0.72, "H295": 0.31, "H296": 0.32, "H297": 0.31, "Si165": 1.37}}, "top": {"iao_charges": {"H293": 0.0, "N294": -0.94, "H295": 0.3, "H296": 0.31, "H297": 0.08, "Si165": 1.46}}, "end": {"iao_charges": {"H293": 0.31, "N294": -0.72, "H295": 0.32, "H296": 0.31, "H297": -0.23, "Si165": 1.37}}}, "ends_in_HSE06": {"start": [{"atom": "H293", "bonds_angstrom": {"Si165": 1.613, "Si212": 1.72}, "bond_angles_degrees": [99.7]}, {"atom": "N294", "bonds_angstrom": {"H296": 1.021, "H297": 1.023, "H295": 1.03, "Si165": 1.899}, "bond_angles_degrees": [104.5, 106.1, 106.6, 108.5, 113.3, 117.0]}, {"atom": "H295", "bonds_angstrom": {"N294": 1.03}}, {"atom": "H296", "bonds_angstrom": {"N294": 1.021}}, {"atom": "H297", "bonds_angstrom": {"N294": 1.023}}, {"atom": "Si165", "bonds_angstrom": {"H293": 1.613, "N287": 1.722, "N257": 1.752, "N252": 1.798, "N294": 1.899}}], "end": [{"atom": "H293", "bonds_angstrom": {"N294": 1.023}}, {"atom": "N294", "bonds_angstrom": {"H295": 1.021, "H293": 1.023, "H296": 1.03, "Si165": 1.899}, "bond_angles_degrees": [104.5, 106.1, 106.6, 108.5, 113.2, 117.0]}, {"atom": "H295", "bonds_angstrom": {"N294": 1.021}}, {"atom": "H296", "bonds_angstrom": {"N294": 1.03}}, {"atom": "H297", "bonds_angstrom": {"Si165": 1.613, "Si212": 1.72}, "bond_angles_degrees": [99.7]}, {"atom": "Si165", "bonds_angstrom": {"H297": 1.613, "N287": 1.722, "N257": 1.751, "N252": 1.798, "N294": 1.899}}]}, "near_atoms_in_HSE06_angstrom": {"start": {"H297": [0.24, -2.72, -0.34], "H293": [0.11, -0.22, 0.41], "N294": [0.76, -1.93, -0.73], "H295": [1.48, -2.37, -1.32], "Si212": [0.21, 1.06, 1.56], "N247": [0.8, 1.89, 0.07], "Si165": [1.48, -0.99, 0.75], "N284": [-0.65, 0.68, -2.14], "N252": [1.21, -0.12, 2.3], "Si202": [0.69, 1.67, -1.62], "N239": [-2.34, -0.27, 0.03], "Si213": [-1.99, 0.97, -1.16], "H296": [0.12, -1.42, -1.34], "N271": [-1.43, 0.96, 2.17], "Si227": [-2.07, -0.66, 1.75], "N273": [-0.91, -2.05, 2.1], "N287": [2.98, -0.5, 0.06], "N236": [-1.72, -2.14, -1.98], "N257": [2.06, -2.51, 1.42], "Si189": [0.79, -2.88, 2.46], "H170": [3.04, -1.7, -1.85], "Si191": [-1.89, -3.64, -1.1], "Si233": [4.18, -0.44, 1.33], "N169": [2.93, -2.58, -2.33], "N177": [-0.68, -4.56, -0.34], "H178": [0.02, -4.91, -1.0], "Si208": [2.83, -2.4, -4.01]}, "top, those over 0.1 Å from the start": {"H297": [0.0, 0.0, 0.0], "H293": [-0.64, -0.02, 0.39], "N294": [0.77, -1.46, -0.65], "H295": [-0.21, -1.58, -0.83], "Si165": [1.7, -1.12, 0.72], "N252": [1.17, -0.14, 2.09], "N239": [-2.45, -0.24, 0.05], "H296": [1.28, -2.02, -1.32], "N287": [3.15, -0.57, 0.04], "N257": [2.16, -2.56, 1.49], "H170": [2.97, -1.75, -1.79], "Si233": [4.28, -0.45, 1.33]}, "end, those over 0.1 Å from the start": {"H297": [0.1, -0.21, 0.42], "H293": [0.23, -2.71, -0.34], "H295": [0.11, -1.42, -1.33], "H296": [1.48, -2.36, -1.32]}}, "run_times": ["r²SCAN relaxation in our DFT code (292 atoms): 58 s on 16 vCPUs (AMD EPYC).", "r²SCAN single point with a search for lower states in our DFT code, 4 runs (292 to 296 atoms): 137 to 331 s each on 16 vCPUs (AMD EPYC, Intel Xeon).", "sketches of the reaction's routes from a model of springs: 6 s on 2 vCPUs (AMD EPYC).", "searches for saddles and their ends with a learned potential, and not DFT (296 atoms): 113 s on one shared H100.", "r²SCAN single point in our DFT code, 4 runs (296 atoms): 43 to 197 s each on 16 vCPUs (AMD EPYC, AMD EPYC 9755, Intel Xeon).", "r²SCAN relaxation of a reaction's end in our DFT code, 8 runs (296 atoms): 81 to 303 s each on 16 vCPUs (AMD EPYC, AMD EPYC 9755, Intel Xeon 6975P-C).", "search of the reaction's routes with the learned potential PET-MAD (296 atoms): 1,194 s on 16 vCPUs (Intel Xeon).", "r²SCAN elastic band in our DFT code (296 atoms): 2,998 s on 16 vCPUs (Intel Xeon).", "HSE06 relaxation in our DFT code (292 atoms): 342 s on 16 vCPUs (AMD EPYC).", "HSE06 single point with a search for lower states in our DFT code (292 atoms): 37 s on one H200.", "HSE06 relaxation of a reaction's end in our DFT code, 2 runs (296 atoms): 374 to 404 s each on 16 vCPUs (AMD EPYC).", "HSE06 elastic band in our DFT code (296 atoms): 2,375 s on 32 vCPUs (AMD EPYC).", "HSE06 single point with a search for lower states in our DFT code, 3 runs (296 atoms): 597 to 2,015 s each on 32 vCPUs (AMD EPYC, Intel Xeon).", "HISS single point with a search for lower states in our DFT code, 3 runs (296 atoms): 609 to 999 s each on 32 vCPUs (AMD EPYC, Intel Xeon).", "HISS single point with a search for lower states in our DFT code (292 atoms): 59 s on one H200.", "RPBE single point with a search for lower states in our DFT code, 4 runs (292 to 296 atoms): 91 to 180 s each on 16 vCPUs (AMD EPYC, Intel Xeon).", "r²SCAN+rVV10 single point with a search for lower states in our DFT code, 4 runs (292 to 296 atoms): 141 to 268 s each on 16 vCPUs (AMD EPYC, Intel Xeon).", "r²SCAN displacements of hydrogen in our DFT code, 3 runs (296 atoms): 293 to 371 s each on 16 vCPUs (AMD EPYC, Intel Xeon)."]}